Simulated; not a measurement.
{"formula": "La4RuPt2", "space_group": "Pbam", "property": "optical response and colour of a metal", "method": {"name": "r²SCAN", "program": "dft", "known_error": "In our tests on 21 metals, its reflectance near 633 nm missed the measured one by 4 percentage points in the median, but by 19 to 28 in copper, TiN and AuAl₂, and in an earlier test by 38 in VN."}, "notes": ["The spectrum is that of independent particles, without local fields or spin–orbit coupling. The free electrons' damping isn't calculated, but taken as 0.1 eV. The transitions between bands are smeared by 0.1 eV, and their lifetimes, which would smooth peaks and dips, are left out.", "A reflectance is a flat surface's at normal incidence, and the colour is that of its mirror reflection in daylight. They and ε are means over polarisations. The film is free-standing and has that mean ε, and the sunlight is AM1.5G. The sphere is far smaller than the wavelength, and a value for a range is a mean over photon energy. The dip is the lowest clear local minimum from 390 to 750 nm, and its place is only rough.", "r²SCAN misplaces the f levels of La, so the transitions from or to them are unreliable.", "The lowest plasmon is taken as the first energy at which ε₁ rises through zero with an ε₂ under 2, or under 5 if that zero is sharp. The strongest peak of energy loss can lie far higher. Over 8 eV ε₁ often grazes zero, so the plasmon can be many eV wide, and another zero could have counted. Its energy hasn't been tested against measurement."], "values": {"unscreened_plasma_energy_of_free_electrons_eV": 2.45, "least_unscreened_plasma_energy_over_polarisations_eV": 2.4, "polarisation_of_plasmon_and_onset": "none, as they are those of the mean ε", "lowest_plasmon_eV": 11.01, "interband_onset_eV": null, "reflectance_percent": {"450 nm": 42, "550 nm": 48, "633 nm": 49, "650 nm": 50}, "permittivity_at_633_nm": {"ε1": 1.6, "ε2": 17}, "dip_in_reflectance": {"wavelength_nm": 440, "reflectance_percent": 41}, "interband_ε2": {"0.5 eV": 65, "0.75 eV": 46, "1 eV": 30, "1.25 eV": 24, "1.5 eV": 19, "2 eV": 16, "3 eV": 12, "5 eV": 7.5}, "colour_CIELAB": {"L*": 74, "a*": 0, "b*": 5, "C*": 5}, "sunlight_absorbed_by_an_opaque_piece_percent": 47, "daylight_through_a_10_nm_film_percent": 29, "width_of_hyperbolic_range_eV": 0.0, "absorption_of_a_small_sphere_in_water_um2_per_um3": {"400 to 700 nm": 16, "700 to 1350 nm": 6.5}, "mean_interband_ε2_from_800_to_2500_nm": 34}, "structure": {"cell": {"a": 7.468, "b": 12.326, "c": 4.345}, "sites": [["La", "4g", 0.128, 0.2068, 0], ["La", "4h", 0.2442, 0.9549, 0.5], ["Ru", "2a", 0, 0, 0], ["Pt", "4h", 0.0914, 0.6879, 0.5]], "relaxed_in": "r²SCAN", "starting_structure": "a calculated one from the Alexandria database"}, "ground_state": {"method": "r²SCAN", "program": "dft", "energy_above_hull_meV_per_atom": 27, "magnetic_order": "none"}, "notes_on_the_results": {"notes": ["The free electrons' plasma energy is 2.45 eV (2.4 along a, 2.5 along b and 2.4 along c). The mean ε₁ first rises through zero at 1.48 eV, but with an ε₂ of 20 that is too damped to count as a plasmon. The lowest zero that is sharp, or has little loss, is the plasmon at 11.01 eV.", "Up to 8 eV, the mean ε₂ of the transitions between bands has a local peak of 15 at 3.4 eV. It is already over 1 at 0.3 eV, the lowest energy that is looked at, so no onset is given. A clear window, in which it stays under 1 just above the plasmon, is looked for only where the plasmon lies under 5 eV.", "At 633 nm, depending on the polarisation, it reflects 52% along a, 48% along b and 47% along c, a contrast of 4 points by the unrounded values.", "The absorption of a small sphere of it in water has no strong, clear peak between 0.5 and 5 eV, but rises to 72 μm² per μm³ by 5 eV. The sphere's plasmon needs ε₁ near −3.5 and a small ε₂.", "From 0.52 eV to 1.60 eV, ε₁ is negative for one polarisation and positive for another, and that is the widest of several such stretches. But to count as hyperbolic it has to be larger in size than ε₂ in both, and no such range is 0.05 eV wide. Within that stretch it comes nearest at 1.04 eV, where ε is 7.9 + 31i along a, −6.7 + 29i along b and −10 + 28i along c."]}, "run_times": {"this_property": ["r²SCAN single point with independent-particle optics (14 atoms, 150 k-points, 75-point k-mesh for the optics, 333 bands, k·p interpolation between the k-points): 4.0 min on 4 vCPUs (AMD EPYC)."]}}